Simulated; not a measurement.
{"property": "capture of carriers at a defect's level", "host": "bixbyite In₂O₃", "formula": "In2O3", "space_group": "Ia-3", "defect": "Mo on a site of In next to Zr on a site of In", "symbol": "Mo_In–Zr_In", "level": "(+3/+2)", "lies_on": "site 2 of In's 2 kinds (6 O at a mean 2.19 Å in the crystal) and site 2 of In's 2 kinds (6 O at a mean 2.19 Å in the crystal)", "series": ["Capture at the levels of Mo_In–Zr_In in bixbyite In₂O₃", "Capture at the (+3/+2) level of Mo_In in bixbyite In₂O₃, alone and with a neighbouring defect", "Capture at the (+3/+2) level of Zr_In in bixbyite In₂O₃, alone and with a neighbouring defect"], "method": "Every value is calculated by DFT, and not measured, in our plane-wave PAW DFT code. Each is under its method's name: the screened hybrid HSE06; DD-r²SCAN, which is r²SCAN with a share of 1/ε∞ = 0.232 of unscreened exact exchange; the middle-range hybrid HISS; or plain r²SCAN, whose gap is too narrow. The cell has 160 sites, on r²SCAN's lattice, with one mean-value k-point and smooth cutoffs centred on 510 eV (HSE06 and HISS) and 540 eV (DD-r²SCAN and r²SCAN). Each charge's start came from a search of many sites, shapes and spins in r²SCAN and HSE06, on an earlier build. HSE06 relaxed those starts. To find two states that a downhill path joins, one charge's structure is then given the other charge and relaxed. Each method relaxed both states at those spins, and followed each along the line through the minima, with closed shells kept unpolarised. Lower electronic states were searched for at both minima's structures, and not at the other points. The points take a looser SCF tolerance than the default, which moved a test's energy by under 0.2 meV. Where the carrier leaves its orbital on the defect, the difference of the two curves is extended as a straight line. Levels have Kumagai and Oba's correction (Phys. Rev. B 89, 195205), and count from that method's own band edges. The ions beyond the cell are added, as a second vibration that a point charge displaces, to the relaxation energies, Huang–Rhys factors, light, barriers and cross-sections. Cross-sections follow Alkauskas, Yan and Van de Walle (Phys. Rev. B 90, 075202), on each method's anharmonic curves. All take HSE06's electron–phonon coupling with the bands within 26 meV of the edge, uncorrected for the cell's charge, and a point charge's Sommerfeld factor at HSE06's harmonic mean mass. That analysis is by our own code. There is no spin–orbit coupling, dispersion term, vibrational entropy or narrowing of the gap by vibrations.", "lab_check": {"result": "This kind missed most of the marks that were set before it was compared with measurements. Only its levels passed. The figures are HSE06's, mostly for Si, Ge and GaN, and no gate oxide or silicon nitride was checked.", "levels": "Passed in HSE06 and DD-r²SCAN, and missed in the other two. 55 of 57 were found, and missed by 0.13 eV on average (10% of the gap), and by up to 0.67. DD-r²SCAN's missed by 0.13, HISS's by 0.18 and r²SCAN's by 0.28. Differences within a host missed by 0.14 eV, which is 90% of their mean size, though those over 0.2 eV had the right sign in 93% of pairs. The only three in oxides (Ga₂O₃ and ZnO) were all about 0.4 eV too shallow (34 to 71% of their depth). HSE06's gaps of GaN and AlN are 8% too narrow, and the other hybrids' 5 to 16% too wide. Oxides' gaps may be further off.", "relaxation_energies": "Missed. 20 were too large by 0.17 eV on average (53% of the measured mean), as an offset and not a factor, and the other hybrids' were larger still. In GaN about 0.07 eV of that comes from how the measured ones are defined. Changes within a host were good to 28%, and those over 0.1 eV had the right sign in 96% of pairs. Ten phonon energies were 37% too low, largely as they leave out the ions beyond the cell.", "light": "Missed. All 16 energies were too low, by 0.45 eV on average (17%; DD-r²SCAN's missed by 12% and HISS's by 11%) and by up to 1.3 in ZnO, though changes over 0.2 eV within a host all had the right sign. Ten widths in GaN were within 11% on average, but their order was unreliable.", "cross_sections": "Missed badly. 30 of 44 got a value. The 16 that release under three times their relaxation energy were off by a median factor of 10, and by up to 10⁵. The other 14 were off by a median factor of about 6,000, and by up to 10¹⁰ or more, nearly all too low, as were all 7 at attractive centres.", "barriers": "Missed. The cross-sections' own had a value for only 11, which missed by 0.02 eV on average, or as much as their size. Of the 16 classical barriers on the curves, 8 were under 0.1 eV, and the rest were 0.12 to 2.3 eV. So a high barrier or a small cross-section here doesn't show that the real capture is slow."}, "known_error": "A random sample, of 69 levels of 25 defects, was repeated in HSE06 in a cell about twice as large, at one k-point. In gaps over 2 eV the levels moved by 0.3% of the gap on average, the relaxation energies by 1.5% of their mean and the barriers by 5% of theirs. In narrower gaps those were 1.3%, 7% and 27%, the last mostly in a few cases. Cross-sections typically moved under twofold, but at worst by over 10⁵ (in Ge). By the later, fuller set of those repeats, about one in nine distances between the minima, and one in seven Huang–Rhys factors, moved by 10% or more. Searching 26 crossings in all coordinates changed their barriers by about 20% of their mean, and lowered 5 by over 0.1 eV. In a small cell, VASP's HSE06 repeated 172 sums of the two relaxation energies to 0.3% of their mean in the wider gaps, and to 0.5% in the narrower. In one more it ended in another electronic state, and was 55% higher. A barrier that rests on an extended curve is rough. Searching 61 defects again, with three times the random moves, found a lower state at 7 of their 183 stable charges (4%).", "definitions": "Q is the mass-weighted distance along the straight line from the higher charge's minimum (x = 0) to the lower's (x = 1). A charge's relaxation energy is its energy at the other's structure above its own minimum. Its phonon energy is from the cell's curvature along Q about that minimum, and its Huang–Rhys factor counts the phonons in its relaxation. A barrier on the curves is the least classical energy at which the two states meet, with the carrier at its band's edge. Tunnelling or a crossing off the line can make a real activation energy far lower, and a repulsive centre's field adds to it. Marcus's is (released − λ)²/4λ, for the mean relaxation energy λ, where the two are within twofold. A capture is inverted if it releases more than the final charge's relaxation energy. Light's energies are vertical ones, between the level and that band's edge. They're given where they lie in the gap and both charges keep the carrier on the defect, and don't show that it glows. A width is at half height, for a Gaussian. It takes one vibration along the line for all those in the cell, and so is narrower than they would give wherever soft and stiff ones both take part. A cross-section is for direct capture by many phonons alone, into one final structure, and is the coefficient over √(3kT/m), with the density-of-states mass. It leaves out capture through excited or hydrogen-like states, other vibrations, Auger capture and light, so a real one can be far larger. The carrier is taken to be in its band, though many oxides trap holes by themselves. A host's atom between the sites, with an empty site beside it, has sometimes just swung aside by about 1 Å, with its bonds whole. A small v is a vacancy.", "notes_with_values_in_HSE06_unless_they_name_another_method": ["In this host HSE06 traps a hole with no defect, about 0.12 eV from its band's edge. So a defect binds one only by as much as its level is deeper than that.", "Some of these results are doubtful; see the notes after them."], "band_gap_eV": {"HSE06": 2.6, "DD-r²SCAN": 3.52, "HISS": 3.55, "r²SCAN": 1.67}, "level_above_valence_band_eV": {"HSE06": 1.99, "DD-r²SCAN": 2.28, "HISS": 2.24, "r²SCAN": 1.38}, "distance_between_the_minima_u½Å": {"HSE06": 1.91, "DD-r²SCAN": 1.93, "HISS": 2.02, "r²SCAN": 1.74}, "longest_move_of_an_atom_Å": {"HSE06": 0.18, "DD-r²SCAN": 0.18, "HISS": 0.2, "r²SCAN": 0.16}, "part_of_each_relaxation_energy_from_ions_beyond_the_cell_eV": 0.22, "states": [{"charge": 3, "net_spin_μB": 1, "structure_in_HSE06": "One Mo lies on a 6-fold site of In, with 6 O at 1.85 to 2.22 Å. One Zr lies on a 6-fold site of In, with 6 O at 2.01 to 2.30 Å. Those two atoms are 3.39 Å apart.", "relaxation_energy_eV": {"HSE06": 1.0, "DD-r²SCAN": 1.06, "HISS": 1.14, "r²SCAN": 0.86}, "phonon_energy_meV": {"HSE06": 45, "DD-r²SCAN": 46, "HISS": 46, "r²SCAN": 45}, "Huang_Rhys_factor": {"HSE06": 21.0, "DD-r²SCAN": 21.0, "HISS": 23.0, "r²SCAN": 17.0}}, {"charge": 2, "net_spin_μB": 2, "structure_in_HSE06": "One Mo lies on a 6-fold site of In, with 6 O at 1.98 to 2.20 Å. One Zr lies on a 6-fold site of In, with 6 O at 2.04 to 2.24 Å. Those two atoms are 3.37 Å apart.", "relaxation_is_a_rough_one_from_an_extended_curve_in": "HSE06 and r²SCAN", "relaxation_energy_eV": {"HSE06": 1.02, "DD-r²SCAN": 1.12, "HISS": 1.21, "r²SCAN": 0.72}, "phonon_energy_meV": {"HSE06": 43, "DD-r²SCAN": 44, "HISS": 44, "r²SCAN": 42}, "Huang_Rhys_factor": {"HSE06": 22.0, "DD-r²SCAN": 24.0, "HISS": 26.0, "r²SCAN": 15.0}}], "electron_capture": {"reaction": "Mo_In–Zr_In(+3) + e⁻ → Mo_In–Zr_In(+2)", "centre": "attractive", "energy_released_eV": {"HSE06": 0.61, "DD-r²SCAN": 1.24, "HISS": 1.31, "r²SCAN": 0.29}, "barrier_rests_on_an_extended_curve_in": "HSE06, DD-r²SCAN, HISS and r²SCAN", "barrier_on_the_curves_eV": {"HSE06": 0.04, "DD-r²SCAN": 0.0, "HISS": 0.0, "r²SCAN": 0.07}, "Marcus's_barrier_eV": {"HSE06": 0.04, "DD-r²SCAN": 0.0, "HISS": 0.0, "r²SCAN": 0.08}, "emitted_light_eV": {"DD-r²SCAN": 0.12, "HISS": 0.1}, "absorbed_light_that_frees_the_carrier_eV": {"HSE06": 1.62, "DD-r²SCAN": 2.3, "HISS": 2.45, "r²SCAN": 1.15}, "doubts_on_the_cross_section": "A value over 2.0e-13 cm² passes what s-wave scattering allows at 300 K, so it only shows that the capture is very fast.", "direct_multiphonon_cross_section_at_300_K_cm²": {"HSE06": 8.1e-14, "DD-r²SCAN": 4.1e-13, "HISS": 4.2e-13, "r²SCAN": 2.6e-14}, "its_range_among_the_hybrids_in_decades": 0.7, "in_HSE06": {"coupling_eV_per_u½Å": 0.066, "coupling_taken_at": "Mo_In–Zr_In(+2)", "Sommerfeld_factor_at_300_K": 22.0, "coefficient_at_300_K_cm³_per_s": 2e-06, "cross_section_cm²": {"150 K": 1.3e-13, "450 K": 6.4e-14}, "its_activation_energy_near_300_K_eV": -0.01}}, "hole_capture": {"reaction": "Mo_In–Zr_In(+2) + h⁺ → Mo_In–Zr_In(+3)", "centre": "repulsive", "energy_released_eV": {"HSE06": 1.99, "DD-r²SCAN": 2.28, "HISS": 2.24, "r²SCAN": 1.38}, "barrier_rests_on_an_extended_curve_in": "HSE06, DD-r²SCAN, HISS and r²SCAN", "barrier_on_the_curves_eV": {"r²SCAN": 0.09}, "Marcus's_barrier_eV": {"HSE06": 0.24, "DD-r²SCAN": 0.33, "HISS": 0.24, "r²SCAN": 0.11}, "emitted_light_eV": {"HSE06": 0.99, "DD-r²SCAN": 1.22, "HISS": 1.1, "r²SCAN": 0.52}, "its_width_at_0_K_eV": {"HSE06": 0.49, "DD-r²SCAN": 0.51, "HISS": 0.52}, "absorbed_light_that_frees_the_carrier_eV": {"DD-r²SCAN": 3.4, "HISS": 3.44}, "doubts_on_the_cross_section": "A point charge overstates the repulsion of so heavy or weakly screened a carrier.", "direct_multiphonon_cross_section_at_300_K_cm²": {"HSE06": "under 1e-24", "DD-r²SCAN": "under 1e-24", "HISS": "under 1e-24", "r²SCAN": "under 1e-24"}, "in_HSE06": {"coupling_eV_per_u½Å": 0.013, "coupling_taken_at": "Mo_In–Zr_In(+2)", "Sommerfeld_factor_at_300_K": 2.3e-10}}, "agreement_between_methods": {"the_level_lies": {"in the gap's upper half": "HSE06, DD-r²SCAN, HISS and r²SCAN"}, "the_lower_barrier_on_the_curves_is": {"the electron's": "HSE06, DD-r²SCAN and HISS", "neither, within 0.05 eV or both too high": "r²SCAN"}, "the_electron's_capture_is": {"not inverted": "HSE06 and r²SCAN", "inverted": "DD-r²SCAN and HISS"}, "the_hole's_capture_is": {"inverted": "HSE06, DD-r²SCAN, HISS and r²SCAN"}, "range_of_λ_among_the_hybrids_as_percent_of_its_mean": 15}, "atoms_in_HSE06": {"orbital_that_takes_the_carrier": "By Löwdin's projections at x = 0.5 and one k-point, which can make like atoms differ, it has 68% on Mo1 (mostly d) and 6% on O1 (mostly p), and 1% on the half of the atoms that is furthest from the defect.", "bonds_and_near_distances_that_change_most_Å_from_+3_to_+2": ["In1–O1 2.408 → 2.252", "O1–In2 2.465 → 2.313", "In3–O3 2.451 → 2.302", "O1–Mo1 1.846 → 1.993", "O3–Mo1 1.912 → 2.024", "O2–In4 2.404 → 2.301"], "columns": "atom | place at x = 0, in Å from the defect's middle | move to x = 1, in Å | moments at x = 0 and 1, in μB | Bader charges likewise", "nearest_atoms": ["Mo1 | 1.11 -1.27 -0.16 | -0.02 -0.01 0.01 | 0.80 1.61 | 2.65 2.34", "Zr1 | -1.11 1.27 0.16 | 0.00 -0.01 0.02 | 0.01 0.01 | 2.71 2.71", "O1 | 0.55 -2.40 -1.50 | -0.15 -0.07 -0.07 | -0.01 0.04 | -1.18 -1.26", "O2 | 2.46 -2.13 0.88 | 0.07 -0.04 0.01 | 0.04 0.05 | -1.23 -1.27", "O3 | 0.49 -0.04 1.17 | -0.11 0.04 0.10 | 0.01 0.04 | -1.25 -1.30", "O4 | 2.46 -0.35 -1.19 | 0.06 0.01 -0.03 | 0.04 0.06 | -1.24 -1.28", "O5 | -2.00 2.30 -1.32 | 0.00 0.01 0.00 | 0.00 0.00 | -1.34 -1.34", "O6 | 0.19 2.69 0.92 | -0.01 0.03 -0.01 | 0.00 0.00 | -1.33 -1.34", "O7 | -2.33 -0.25 0.91 | -0.04 0.01 0.00 | 0.00 0.00 | -1.33 -1.34", "O8 | -0.18 0.13 -1.31 | 0.01 0.00 0.02 | 0.01 0.02 | -1.33 -1.33", "O9 | -0.14 -2.61 1.01 | 0.02 0.00 0.01 | 0.01 0.02 | -1.29 -1.29", "O10 | -2.51 2.43 1.38 | -0.01 0.01 0.00 | 0.00 0.00 | -1.34 -1.35", "In1 | -1.17 -1.23 -2.72 | 0.04 -0.04 0.01 | 0.01 0.01 | 1.98 1.98", "In2 | -1.16 -3.82 -0.44 | 0.03 0.02 -0.03 | 0.00 0.01 | 1.98 1.97", "In3 | -1.17 -1.34 2.41 | 0.04 0.03 0.00 | 0.01 0.02 | 1.98 1.98", "In4 | 3.99 -3.85 0.17 | -0.02 0.03 0.01 | 0.00 0.01 | 1.98 1.98"]}, "curves_in_HSE06": {"columns": "x | Q in u½Å | the cell's energy in eV above its own minimum, of Mo_In–Zr_In(+3) | of Mo_In–Zr_In(+2). Brackets mark a point that the curve leaves out, as one charge's electrons are changing their state there or before it, and a dash one that wasn't obtained.", "points": ["-1.54 | -2.94 | 2.288 | (3.168)", "-1.17 | -2.23 | 1.422 | (1.978)", "-0.79 | -1.51 | 0.621 | (1.187)", "-0.41 | -0.78 | 0.155 | (0.732)", "0.00 | 0.00 | 0.000 | (0.581)", "0.25 | 0.48 | 0.054 | 0.454", "0.50 | 0.96 | 0.209 | 0.202", "0.75 | 1.43 | 0.455 | 0.050", "1.00 | 1.91 | 0.782 | 0.000", "1.42 | 2.71 | (1.427) | 0.136", "1.88 | 3.59 | – | 0.597", "2.34 | 4.48 | – | 1.401", "2.83 | 5.42 | – | 2.605"]}, "host_crystal": {"primitive_cell_Å": ["5.0785 5.0785 5.0785", "5.0785 -5.0785 -5.0785", "-5.0785 5.0785 -5.0785"], "supercell_matrix": [[-1, 1, 0], [-1, -1, -2], [-1, -2, -1]], "nearest_image_Å": 14.4, "means_over_directions_in_r²SCAN": {"optical_permittivity": 4.31, "static_permittivity": 10.5, "mean_longitudinal_optical_phonon_meV": 70}, "masses_of_one_band_and_valley_in_HSE06": {"electron": {"density_of_states": 0.22, "harmonic_mean": 0.22}, "hole": {"density_of_states": 5.0, "harmonic_mean": 4.4}}}, "notes_on_the_results": {"notes_with_values_in_HSE06_unless_they_name_another_method": ["In the search for starts this pair at +3 and +2 lay above its separated parts at every Fermi level, so there it isn't bound, and would last only while they can't move.", "When the lowest Mo_In–Zr_In(+3) was given an electron, a carrier stayed spread over the cell as it relaxed."]}, "run_times": ["HSE06 relaxation and search for lower electronic states in our DFT code, 4 runs (160 atoms): 38 to 58 s each on one H100.", "HSE06 in our DFT code: both charges' relaxations, the points of both curves, and the searches for lower electronic states (160 atoms): 313 s on one H100.", "HSE06 relaxation of the perfect supercell, and band edges in the primitive cell, in our DFT code (160 atoms): 18 s on one H200.", "HSE06 electron–phonon couplings with the band edges in our DFT code (160 atoms): 172 s on one H100.", "DD-r²SCAN in our DFT code: both charges' relaxations, the points of both curves, and the searches for lower electronic states (160 atoms): 407 s on one H100.", "DD-r²SCAN relaxation of the perfect supercell, and band edges in the primitive cell, in our DFT code (160 atoms): 17 s on one H100.", "HISS in our DFT code: both charges' relaxations, the points of both curves, and the searches for lower electronic states (160 atoms): 433 s on one H100.", "HISS relaxation of the perfect supercell, and band edges in the primitive cell, in our DFT code (160 atoms): 38 s on one H200.", "r²SCAN in our DFT code: both charges' relaxations, the points of both curves, and the searches for lower electronic states (160 atoms): 1,504 s on 32 vCPUs (AMD EPYC 9755).", "r²SCAN relaxation of the perfect supercell, and band edges in the primitive cell, in our DFT code (160 atoms): 28 s on 32 vCPUs (AMD EPYC)."]}